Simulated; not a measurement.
{"formula": "MgO", "space_group": "P3m1", "property": "band gap", "method": {"name": "HSE06, without phonons or spin–orbit coupling, but for the values that name the coupling", "program": "dft", "known_error": "In our tests on four oxides of alkali or alkaline-earth metals to which it gave over 4 eV, HSE06 was 1.0 to 1.7 eV narrower than the measured band gap."}, "notes": ["In hindsight, the tests on four oxides probably overstate HSE06's error by about a fifth, since for Li₂O and CaO they set its indirect gap against a measured one that is probably direct. With its direct gaps for those two, HSE06 is about 0.8 to 1.35 eV too narrow."], "values": {"band_gap_eV": 5.22, "gap_type": "direct", "valence_top_at": "Γ", "conduction_bottom_at": "Γ", "least_direct_gap_eV": 5.22, "band_gap_with_spin_orbit_eV": 5.22}, "measured": ["Measured on MgO (Fm-3m): band gap 7.8 eV.", "Measured on MgO (Fm-3m): band gap 8.0 eV (probably optical gap).", "Measured on MgO (Fm-3m): band gap 7.7 eV (direct, optical).", "Measured on MgO (Fm-3m): band gap 7.6 eV.", "Measured on MgO (magnesia, Fm-3m): band gap 7.8 eV."], "structure": {"cell": {"a": 3.256, "c": 15.486}, "sites": [["Mg", "1a", 0, 0, 0], ["Mg", "1a", 0, 0, 0.3318], ["Mg", "1a", 0, 0, 0.6656], ["Mg", "1b", "1/3", "2/3", 0.1662], ["Mg", "1b", "1/3", "2/3", 0.4974], ["Mg", "1c", "2/3", "1/3", 0.8318], ["O", "1a", 0, 0, 0.2043], ["O", "1a", 0, 0, 0.5368], ["O", "1a", 0, 0, 0.8712], ["O", "1b", "1/3", "2/3", 0.0387], ["O", "1b", "1/3", "2/3", 0.3699], ["O", "1c", "2/3", "1/3", 0.7043]], "relaxed_in": "r²SCAN", "starting_structure": "a calculated one from the Alexandria database"}, "ground_state": {"method": "r²SCAN", "program": "dft", "energy_above_hull_meV_per_atom": 129, "band_gap_eV": 4.28, "magnetic_order": "none"}, "notes_on_the_results": {"notes": ["Spin–orbit coupling doesn't change the gap in r²SCAN on this structure, and so is taken not to change HSE06's.", "The remaining notes are on the crystal's structure and ground state.", "The crystal lies 129 meV per atom above another structure of this formula, a measured one (COD 9006768) in space group Fm-3m."]}, "run_times": {"this_property": ["HSE06 single point with band energies (12 atoms, 36 k-points, bands at 3 k-points): 15 s on 16 vCPUs (AMD EPYC).", "r²SCAN+SOC single point with band energies (12 atoms, 98 k-points, with a search for the band edges over many further k-points): 15 s on 16 vCPUs (AMD EPYC).", "Together these used 8.0 vCPU-minutes.", "Of these, the runs added for a study of the band edges with spin–orbit coupling (methods run: r²SCAN+SOC) used 4.0 vCPU-minutes.", "A calculation may also rest on runs that weren't added for it."]}}